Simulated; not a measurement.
{"formula": "BaSiSe3", "space_group": "C2/m", "property": "large polarons", "method": {"name": "r²SCAN+rVV10, by Fröhlich's model and Feynman's solution of it, from the band masses, the Born charges and the vibrations at Γ, with the response to a field in r²SCAN", "program": "dft", "known_error": "In our tests on six simple semiconductors and halides, the electrons' coupling lay within 20% of the value that follows from measurements in five (listed by Devreese, arXiv:cond-mat/0004497) and was half of it in CuCl (whose measured phonon we took from memory), and holes, edges of d or f bands and compounds of Pb, Bi or Po weren't tested."}, "notes": ["Spin–orbit coupling is left out. Where an edge is made of the levels of Se, other than s levels, it can change that carrier's mass severalfold, and the other values change with the mass.", "Masses are in electron masses, at the polar phonons' energy from each band edge, and α is the Fröhlich coupling. The model leaves out short-range forces, which can trap a carrier whatever its α.", "Here k is in the reciprocal vectors of the cell that is given.", "The remaining notes are on the crystal's structure and ground state.", "The gap in r²SCAN+rVV10 is typically 20 to 30% too narrow, by our tests."], "values": {"electron_frohlich_coupling": 3.31, "electron_polaron_binding_meV": 55, "electron_polaron_mass_m_e": 2.1, "hole_frohlich_coupling": null, "hole_polaron_binding_meV": null, "hole_polaron_mass_m_e": null, "mean_longitudinal_polar_phonon_meV": 16}, "structure": {"cell": {"a": 11.265, "b": 9.423, "c": 5.338, "beta": 92.54}, "sites": [["Ba", "4i", 0.1806, 0, 0.7527], ["Si", "4g", 0, 0.336, 0], ["Se", "4i", 0.3928, 0, 0.2218], ["Se", "8j", 0.1241, 0.2076, 0.241]], "relaxed_in": "r²SCAN+rVV10", "starting_structure": "a calculated one from the Alexandria database"}, "ground_state": {"method": "r²SCAN+rVV10", "program": "dft", "energy_above_hull_meV_per_atom": 22, "magnetic_order": "none"}, "notes_on_the_results": {"notes": ["ε∞ is 5.53 and ε₀ is 14.2, and 1/ε∞ − 1/ε₀, as a mean over directions, is 0.108. The longitudinal polar modes that screen most lie between 7 and 54 meV. One mean stands for them only roughly.", "Electrons, at the zone-boundary point k = (0.5, 0.5, 0): the conductivity mass is 0.75, and α uses ⟨√m⟩² = 1.0. Summed over the polar modes, α is 3.31, and with a mean phonon of 16 meV the length √(ħ/2mω) is 15.4 Å. The polaron is bound by 55.5 meV, and its mass is 2.1. With the band's anisotropy, the coupling adds to the polaron's mass, to first order, as α = 4.67 would in a round band. By direction and band, the masses run from about 0.30 to 4.6 or more, so one mass stands for them only roughly.", "Holes, at the zone-boundary point k = (0, 0, 0.5): the conductivity mass is 0.44, and α uses ⟨√m⟩² = 1.4. Summed over the polar modes, α is 3.73, and with a mean phonon of 17 meV the length √(ħ/2mω) is 12.5 Å. The polaron is bound by 67.0 meV, and its mass is 1.9. With the band's anisotropy, the coupling adds to the polaron's mass, to first order, as α = 5.79 would in a round band. By direction and band, the masses run from about 0.37 to 13 or more, so one mass stands for them only roughly. The polaron's mass is unsure, since at so strong a coupling it rises steeply with any error in α, and the carrier may trap itself. The conductivity mass and the polaron's mass are unsure, since they depend on how the band is interpolated and averaged between the calculated directions. None of these numbers for the holes counts as a value, since their band is so far from a parabola that the conductivity mass may be far too light, and since in r²SCAN+rVV10 another valley at a point near k = (0.29, 0, 0.22), or a flat stretch of the band, lies within 0.05 eV of their edge, and the model leaves that out.", "Each band within 0.12 eV of an edge is calculated out to 0.4 Å⁻¹ from it, and interpolated smoothly between the calculated directions. The conductivity mass is from the carriers' mean squared speed in those bands, by Boltzmann's weights. Their kT is set to two fifths of the phonons' energy, so that a parabolic band's current would be carried at that energy.", "For the coupling and the range of masses, a band is taken as a parabola in each direction, which understates α and the polaron's mass where it flattens further out. Where it doesn't reach the phonons' energy, the parabola is fitted where it comes nearest to that, and is rough. In the coupling, a split-off band counts by its Boltzmann factor at 300 K, or is left out if it's over 0.04 eV away and flat in some direction. A polaron's mass is the conductivity mass times the factor that Feynman's whole solution gives for the ellipsoid that best fits its band."]}, "run_times": {"this_property": ["r²SCAN+rVV10 finite-difference Γ-point phonons with their ground state (10 atoms, 54 k-points): 64 s on 16 vCPUs (AMD EPYC).", "r²SCAN DFPT permittivity and Born charges with their ground state (10 atoms, 54 k-points, 128-point k-mesh for the density and further k-points of its own for the field's response): 51 s on 16 vCPUs (AMD EPYC).", "r²SCAN+rVV10 single point with band energies, 2 runs (10 atoms, 30 k-points): 11 s (bands at 105 k-points) and 14 s (bands at 189 k-points) on 16 vCPUs (AMD EPYC).", "r²SCAN+rVV10 single point with band energies, 4 runs (10 atoms, 30 k-points): from 5 s (bands at 15 k-points) to 6 s (bands at 20 k-points) on 4 vCPUs (AMD EPYC), summing to 22 s.", "Together these used 39 vCPU-minutes."]}}